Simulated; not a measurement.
{"formula": "Ca2MgSbN", "space_group": "P4/mmm", "property": "relaxed structure and formation energy", "method": {"name": "r²SCAN", "program": "dft", "known_error": "On compounds other than oxides and halides in our tests, it missed measured formation enthalpies by 0.06 eV per atom and volumes by 1.6% on average. Its competing phases and elements may have used one too. Put on one zero, their energies agreed within 0.13 meV per atom in nine of ten, but about one magnetic run in fifty ended in another state."}, "notes": ["A learned potential took the relaxation's first steps, and DFT finished it. No distortion of lower symmetry was looked for, except any that an order of spins or orbitals brings, so the crystal may be unstable against one.", "The values with spin–orbit coupling rest on a further run, with no atom moved. All the others leave it out.", "The hull is built from a list of measured and predicted phases of these elements, in the same method. Most of those were relaxed by a learned potential and then loosely by DFT, which in a few left the potential's cell as it was.", "The formation energy is relative to fcc Ca, hcp Mg, rhombohedral Sb and N₂ molecules.", "Our list of phases has no other structure of this formula, so none was compared."], "caution": "Some of these results are doubtful; see the notes after them.", "structure": {"cell": {"a": 4.897, "c": 4.31}, "sites": [["Ca", "2e", 0, 0.5, 0.5], ["Mg", "1a", 0, 0, 0], ["Sb", "1c", 0.5, 0.5, 0], ["N", "1b", 0, 0, 0.5]], "relaxed_in": "r²SCAN", "before_relaxation": {"source": "a calculated one from the Alexandria database", "space_group": "P4/mmm", "cell": {"a": 4.923, "c": 4.341}, "sites": [["Ca", "2e", 0, 0.5, 0.5], ["Mg", "1a", 0, 0, 0], ["Sb", "1c", 0.5, 0.5, 0], ["N", "1b", 0, 0, 0.5]]}}, "values": {"formation_energy_eV_per_atom": -1.114, "energy_above_hull_meV_per_atom": 34, "cohesive_energy_eV_per_atom": 3.76, "band_gap_eV": 0.0, "states_at_fermi_level_per_eV_per_atom": 0.007, "unenhanced_sommerfeld_coefficient_mJ_per_K2_per_mol_of_atoms": 0.017, "density_g_per_cm3": 3.86, "volume_Å3_per_atom": 20.67, "magnetic_order": "none", "formation_energy_with_spin_orbit_eV_per_atom": -1.113, "band_gap_with_spin_orbit_eV": 0.0, "states_at_fermi_level_with_spin_orbit_per_eV_per_atom": 0.007, "dimensions_of_bonding": 3, "is_polar": false, "nearest_neighbours_Å": {"Mg–N": 2.15, "Ca–N": 2.45, "Ca–Sb": 3.26}, "neighbours": {"Ca": "2 N at 2.45 Å (180° apart), 4 Mg at 3.26 Å and 4 Sb at 3.26 Å", "Mg": "2 N at 2.15 Å (180° apart), 8 Ca at 3.26 Å and 4 Sb at 3.46 Å", "Sb": "8 Ca at 3.26 Å and 4 Mg at 3.46 Å [cuboctahedron]", "N": "2 Mg at 2.15 Å (180° apart) and 4 Ca at 2.45 Å [NMg₂Ca₄ octahedron]"}, "shortest_distances_of_other_pairs_Å": {"Ca–Ca": 3.46}, "lowest_mixture_of_other_formulas": [{"formula": "Ca3SbN", "space_group": "Pm-3m", "share_of_atoms": 0.5, "formation_energy_eV_per_atom": -1.299, "structure_is_from": "the Materials Project"}, {"formula": "Mg3N2", "space_group": "Ia-3", "share_of_atoms": 0.25, "formation_energy_eV_per_atom": -0.922, "structure_is_from": "the Materials Project"}, {"formula": "Ca2MgSb2", "space_group": "Cmc2_1", "share_of_atoms": 0.25, "formation_energy_eV_per_atom": -1.071, "structure_is_from": "OQMD"}], "energy_above_that_mixture_meV_per_atom": 34}, "notes_on_the_results": {"notes": ["The states at the Fermi level are averaged over about 0.1 eV. The mesh of k-points doesn't resolve so few, so they and the Sommerfeld coefficient are only rough.", "No moments survive from a start with parallel spins.", "Any gap is under 0.05 eV, as the valence and conduction bands touch or nearly do.", "With spin–orbit coupling any gap is at most 0.05 eV.", "Its bands, in r²SCAN, touch or overlap only slightly, and that functional can close a real gap."]}, "run_times": {"relaxation_and_ground_state": ["The learned potential PET-MAD, first guess at the structure, which DFT may not use (5 atoms): 9 s on 4 vCPUs (Intel Xeon).", "r²SCAN single point, 4 runs (5 atoms): from 6 s (360 k-points) to 8 s (108 k-points, spin-polarised, light settings) on 4 vCPUs (AMD EPYC), summing to 29 s.", "r²SCAN relaxation (5 atoms, 180 k-points, 4 steps): 8 s on 4 vCPUs (AMD EPYC).", "r²SCAN single point with band energies, 4 runs (5 atoms, 250 k-points): from 5 s (bands at 7 k-points) to 11 s (bands at 116 k-points) on 4 vCPUs (AMD EPYC), summing to 32 s.", "r²SCAN single point with band energies (5 atoms, 250 k-points, bands at 634 k-points): 8 s on 16 vCPUs (AMD EPYC).", "r²SCAN single point with density of states (5 atoms, 250 k-points, 2,000-point k-mesh for the density of states): 10 s on 4 vCPUs (AMD EPYC).", "r²SCAN+SOC single point with density of states (5 atoms, 250 k-points, 2,000-point k-mesh for the density of states): 14 s on 16 vCPUs (AMD EPYC).", "r²SCAN+SOC single point with band energies (5 atoms, 250 k-points, bands at 13 k-points): 11 s on 4 vCPUs (AMD EPYC).", "Together these used 12 vCPU-minutes."]}}